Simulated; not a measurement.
{"formula": "Mn2TiSe6", "space_group": "C2/m", "property": "electronic permittivity and Born charges", "method": {"name": "HSE06 perturbation theory, with the ions held, on the structure from r²SCAN+rVV10, in its magnetic order", "program": "dft", "known_error": "In our tests of HSE06 on 15 magnetic insulators, beside four in which it gave no value or didn't finish, the electronic permittivity was typically 6% from the measured one, and no crystal's mean error was much over 10%, except in two compounds of Eu, whose values were 20 and 51% too high, but no tested crystal was made of layers or chains."}, "notes": ["HSE06, or a U, can also open a gap in a crystal that is really a metal, and an insulator's response then doesn't apply to it.", "The structure's stability wasn't tested in HSE06.", "The remaining notes are on the crystal's structure and ground state.", "r²SCAN+rVV10 can give a metal moments that are too large, or that the real one lacks, and can choose the wrong order."], "caution": "Some of these results are doubtful; see the notes after them.", "values": {"electronic_permittivity": null, "refractive_index": null, "principal_refractive_indices": null, "birefringence": null, "reflectance_below_the_gap": null, "electronic_polarisability_Å3_per_formula_unit": null, "electronic_permittivity_tensor": null, "born_charges_e": null}, "structure": {"cell": {"a": 15.709, "b": 3.538, "c": 7.42, "beta": 107.02}, "sites": [["Mn", "4i", 0.3351, 0, 0.6704], ["Ti", "2a", 0, 0, 0], ["Se", "4i", 0.1697, 0, 0.0986], ["Se", "4i", 0.1705, 0, 0.5658], ["Se", "4i", 0.5001, 0, 0.7528]], "relaxed_in": "r²SCAN+rVV10", "starting_structure": "a calculated one from the Alexandria database"}, "ground_state": {"method": "r²SCAN+rVV10", "program": "dft", "energy_above_hull_meV_per_atom": 17, "magnetic_order": "antiferromagnetic"}, "notes_on_the_results": {"notes": ["The numbers that follow are only as calculated, and are too unsure to count as results. The response to a field didn't converge with the k-points of our usual mesh, and a run on a finer one gave no result. In HSE06 the least direct gap is under our limit of 0.3 eV, below which the response to a field may not be converged.", "Electronic permittivity ε∞, with the ions held: 22.95 along b, and from 7.04 to 20.05 in the plane of a and c, with a mean of 16.68. Well below the gap and above the vibrations, the mean gives a refractive index of 4.084, and the birefringence is 2.138. Light that passes straight through the layers has indices of 4.471 and 4.790, which differ by 0.319.", "Born charges in e, as means over directions: Mn +2.29 (principal values +0.04, +3.03 and +3.82), Ti +7.81 (principal values +0.94, +10.76 and +11.74), Se1 −2.05 (principal values −3.28, −2.79 and −0.08), Se2 −0.61 (principal values −1.31, −0.76 and +0.24), Se3 −3.54 (principal values −5.59, −4.37 and −0.67).", "The crystal has no gap in r²SCAN+rVV10, and a separate run found one of 0.11 eV in HSE06.", "Where the gap without exact exchange is narrow or closed, as it is here, HSE06's electronic permittivity can be far off.", "The remaining notes are on the crystal's structure and ground state.", "The ground state's bands, in r²SCAN+rVV10, touch or overlap only slightly, and that functional can close a real gap."]}, "run_times": {"this_property": ["HSE06 single point (18 atoms, 18 k-points, spin-polarised): 78 s on 16 vCPUs (AMD EPYC).", "HSE06 DFPT permittivity and Born charges with their ground state (18 atoms, 18 k-points, spin-polarised): 71 min on 32 vCPUs (AMD EPYC).", "PBEsol+U single point, 12 runs (18 atoms, spin-polarised): from 15 s (12 k-points, light settings) to 63 s (24 k-points) on 4 vCPUs (AMD EPYC), summing to 7.3 min.", "PBEsol+U single point (18 atoms, 252 k-points, spin-polarised): 64 s on 16 vCPUs (AMD EPYC).", "PBEsol+U search for the lowest filling of the orbitals, 2 runs (18 atoms, 8 k-points, spin-polarised, light settings): 13 to 53 s each on 4 vCPUs (AMD EPYC).", "PBEsol+U single point with band energies (18 atoms, 252 k-points, bands at 185 k-points, spin-polarised): 98 s on 16 vCPUs (AMD EPYC).", "HSE06 DFPT permittivity and Born charges with their ground state, unfinished (18 atoms, 90 k-points, spin-polarised): 11 h on 32 vCPUs (AMD EPYC).", "Together these used 377 vCPU-hours."]}}